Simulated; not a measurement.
{"formula": "MnRu2", "space_group": "Cmcm", "property": "magnetic ground state among collinear orders", "method": {"name": "r²SCAN", "program": "dft", "known_error": "On metals of V to Ni other than oxides and halides in our tests, it told rightly whether a magnet has a net moment or is an antiferromagnet in 82 of 96, made strong magnets' net moments 14% too large on average, and gave moments to 13 of 22 that have no magnetic order. Its competing phases and elements may have used any of our builds. Put on one zero, their energies agreed within 0.13 meV per atom in nine of ten, but about one magnetic run in fifty ended in another state."}, "notes": ["The moments are spins alone, and a site's is that within a sphere whose radius is about 0.4 of its atom's shortest bond.", "A label such as Ru2 counts that element's sites, in the structure's order.", "Plain r²SCAN's moments in the antiferromagnetic metals that we tested were about right where the measured ones are large, but 1 to 2 μB too high where those are about 2 μB or less. Plain r²SCAN also gives moments, small or large, to many metals that have no magnetic order.", "r²SCAN's large moments on Mn made several metals' volumes over 5% too large in our tests."], "caution": "Some of these results are doubtful; see the notes after them.", "structure": {"cell": {"a": 2.737, "b": 13.789, "c": 4.274}, "sites": [["Mn", "4c", 0, 0.0581, 0.25], ["Ru", "4c", 0, 0.3898, 0.25], ["Ru", "4c", 0, 0.7243, 0.25]], "relaxed_in": "r²SCAN", "starting_structure": "a calculated one from the Alexandria database"}, "values": {"magnetic_order": "antiferromagnetic", "kind_of_order_is_decided_in_this_method": true, "net_moment_μB_per_formula_unit": 0.0, "site_moments_μB": {"Mn": [3.39, -3.39], "Ru2": [0.19, -0.19]}, "list_of_orders": [{"order": "the ground state's order (spins opposed in all of the Mn–Mn pairs at 2.72 Å, all at 5.12 Å and half at 5.89 Å)", "energy_meV_per_magnetic_atom": -205}, {"order": "spins opposed in half of the Mn–Mn pairs at 2.72 Å, all at 5.12 Å and half at 5.89 Å", "energy_meV_per_magnetic_atom": -125}, {"order": "spins opposed in 3/4 of the Mn–Mn pairs at 2.72 Å, none at 5.12 Å and half at 5.89 Å", "energy_meV_per_magnetic_atom": -115}, {"order": "spins opposed in half of the Mn–Mn pairs at 2.72 Å, none at 5.12 Å and none at 5.89 Å", "energy_meV_per_magnetic_atom": -80}, {"order": "parallel spins on Mn with Ru1 opposed", "energy_meV_per_magnetic_atom": 0}]}, "ground_state": {"method": "r²SCAN", "program": "dft", "energy_above_hull_meV_per_atom": 35}, "notes_on_the_results": {"notes": ["By their coarse meshes of k-points, the list's energies can be several meV off.", "Spins are opposed in all of the Mn–Mn pairs at 2.67 Å and in all at 2.74 Å. The spins form alternating (112) layers, 1.7 Å apart.", "This is the lowest state found from 11 collinear starts. The list's distances and energies, per Mn, are from rougher runs with fewer k-points, on the structure relaxed from parallel spins. With the two compared states relaxed and with the full k-points, this state lies 220 meV per Mn below the state whose large Mn spins are parallel. The list leaves out further states, from −69 up."]}}